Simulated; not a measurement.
{"material": "amorphous Y₃₇Si₃₃Al₃₀ oxynitride with 15% N", "nominal_atomic_percent": {"Al": 11.77, "N": 9.11, "O": 51.65, "Si": 12.95, "Y": 14.52}, "how_its_cells_were_made": "The learned potential PET-MAD-S 1.6 cooled 6 melts of about 101 atoms (starting temperature 3700 to 4400 K) at 82 to 97 K/ps, with its pressure corrected to DFT's, to 45% of their starting temperature, and then to 300 K in a few ps. VASP, in r²SCAN+rVV10 without spin, then relaxed each glass's atoms and volume at 0 K. Springs kept the hot anions from pairing. So fast a quench leaves more disorder than a real glass has, and the composition may really crystallise or unmix.", "cell": "Number 3 of 6. One cell's values scatter about the glass's.", "atoms_in_the_cell": {"Al": 12, "N": 9, "O": 53, "Si": 13, "Y": 15}, "structure": {"method": "A learned potential's quench, last relaxed in r²SCAN+rVV10 by our DFT code.", "cubic_cell_side_angstrom": 10.973, "positions_angstrom": {"Al": [[1.32, 1.58, 9.0], [8.46, 9.81, 3.52], [8.67, 10.0, 9.38], [2.63, 4.36, 3.33], [6.52, 8.2, 10.15], [6.95, 9.88, 6.45], [3.43, 9.43, 2.59], [1.22, 8.81, 0.51], [1.41, 7.23, 2.97], [1.28, 2.62, 1.21], [0.6, 4.04, 8.39], [9.62, 4.13, 1.2]], "N": [[2.48, 9.96, 1.14], [10.91, 2.65, 9.46], [7.66, 10.69, 7.96], [0.57, 10.62, 5.85], [1.74, 2.73, 7.59], [2.1, 3.57, 4.93], [6.6, 8.15, 6.06], [10.39, 3.84, 5.19], [0.62, 7.2, 1.3]], "O": [[9.51, 8.43, 9.34], [0.47, 1.69, 2.44], [4.16, 3.76, 6.74], [6.98, 6.96, 0.32], [10.6, 9.61, 0.7], [10.12, 5.02, 8.16], [3.1, 9.89, 6.77], [8.38, 6.43, 6.81], [4.17, 0.38, 10.2], [8.52, 8.21, 2.8], [5.22, 9.07, 2.49], [1.93, 1.47, 10.92], [9.18, 4.64, 2.81], [7.37, 2.19, 6.57], [6.86, 4.82, 9.5], [5.59, 2.79, 3.76], [5.43, 10.77, 5.87], [6.36, 4.72, 1.18], [9.79, 8.36, 5.5], [4.21, 5.0, 3.05], [7.77, 4.48, 4.99], [4.09, 0.96, 1.7], [1.82, 5.28, 8.93], [6.87, 7.6, 8.64], [9.4, 0.45, 10.18], [0.86, 5.88, 6.25], [7.48, 9.55, 10.71], [1.27, 5.54, 3.63], [10.15, 10.38, 3.67], [8.89, 5.39, 0.22], [2.65, 3.53, 1.78], [7.77, 0.02, 2.39], [3.3, 1.4, 5.74], [5.76, 1.72, 8.53], [7.77, 10.36, 4.99], [1.09, 8.47, 7.45], [6.23, 1.65, 0.23], [6.17, 6.59, 3.85], [2.2, 7.94, 10.17], [1.36, 10.89, 8.55], [3.15, 7.64, 2.79], [3.87, 6.13, 0.09], [0.35, 4.08, 0.89], [8.25, 2.38, 8.88], [3.88, 6.53, 5.6], [4.18, 6.9, 8.66], [4.88, 8.54, 10.64], [6.14, 5.48, 7.07], [3.51, 10.13, 4.23], [8.92, 2.17, 3.92], [9.12, 2.54, 0.56], [4.32, 3.11, 10.24], [0.99, 8.46, 4.09]], "Si": [[3.09, 0.4, 0.52], [2.84, 2.87, 6.34], [6.85, 6.96, 7.2], [3.75, 7.49, 10.11], [7.27, 1.36, 7.97], [3.81, 10.86, 5.66], [9.46, 2.07, 9.97], [10.9, 9.4, 4.85], [9.04, 3.79, 4.19], [7.26, 5.34, 10.96], [5.13, 1.73, 10.02], [0.82, 4.75, 5.11], [1.46, 10.04, 7.18]], "Y": [[0.18, 1.61, 4.64], [6.05, 10.59, 1.11], [4.72, 4.67, 8.72], [1.69, 5.61, 0.12], [9.39, 7.78, 0.75], [5.17, 6.7, 1.91], [4.85, 8.17, 4.74], [4.94, 3.11, 1.72], [5.35, 4.74, 4.98], [8.26, 4.26, 7.38], [6.95, 1.4, 4.55], [2.54, 6.86, 7.19], [9.83, 0.47, 1.52], [10.23, 7.24, 7.62], [8.21, 6.87, 4.54]]}}, "density": {"method": "The volume that VASP's r²SCAN+rVV10 gave after the learned potential's quench.", "known_error": "It was 4% from the measured density (root mean square) in 45 oxide glasses and dense films.", "g_per_cm3": 3.77}, "thermal_conductivity": {"method": "Calculated by the harmonic theory of Allen and Feldman, in r²SCAN+rVV10 without spin, by our plane-wave PAW DFT code. That relaxed the cell's atoms again at its volume, to 0.003 eV/Å, and found its force constants by perturbation theory, at 500 eV and Γ. They were interpolated to 4×4×4 wavevectors, with the long-ranged forces of the Born charges. A mode's diffusivity sums its couplings to the others by the heat flux, and we gave that sum's delta function a Gaussian's standard deviation of 1.3 meV, which is four spacings of the lower half of the modes. The modes have Bose–Einstein statistics, and the structure is frozen at every temperature. Anharmonicity, the long free paths of sound waves, any electrons' heat and a film's interfaces are left out.", "known_error": "It usually reads low, and it failed its check on films. For about 55 bulk oxide glasses at room temperature, it gave a median 0.8 of the measured value, and 0.65 to 1.1 for eight in ten. About a quarter of those were measured as diffusivities, which we multiplied by our own heat capacities. For 19 oxide and nitride films the median was 0.8 too, but that range was 0.5 to 1.6, and it predicted the changes between one laboratory's films no better than assuming none. In–Zn and In–Ga–Zn oxides read 0.45 to 0.75, and no oxide of Hf or Zr could be checked. Other temperatures are nearly unchecked, and the cold values can be much lower still, as Si₃N₄'s was at 100 K.", "at_300_k_w_per_m_k": 0.903, "along_x_y_and_z_at_300_k_w_per_m_k": [0.9, 0.955, 0.853], "by_temperature_w_per_m_k": {"100 K": 0.452, "150 K": 0.63, "200 K": 0.753, "250 K": 0.84, "300 K": 0.903, "400 K": 0.984, "500 K": 1.03, "600 K": 1.06}}, "dielectric_response": {"method": "Perturbation theory in r²SCAN+rVV10 by our DFT code, on a shifted 2×2×2 mesh, with the ions' part from the harmonic modes at Γ. One soft mode can dominate that part in a cell.", "known_error": "These weren't themselves checked against measurements. In 356 oxide cells both constants were a median 2% above those of a method in VASP, whose static constant erred by about 25% against measured oxides. That one was 1.6 to 1.8 times too high for five of nine films with much La or Zr, and only 0.4 to 0.6 of the four highest measured constants, those of Nb₂O₅, SrTa₂O₆, LaLuO₃ and a bismuth borate.", "electronic_dielectric_constant": 3.26, "static_dielectric_constant": 10.5, "mean_born_charges_e": {"Al": 2.67, "N": -2.26, "O": -2.02, "Si": 3.14, "Y": 3.65}}, "run_times": ["r²SCAN+rVV10 relaxation, perturbation theory with a field and Allen–Feldman sums in our DFT code (102 atoms): 514 s on 16 vCPUs (AMD EPYC)."]}